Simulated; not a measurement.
{"formula": "CaCu9Al4", "space_group": "I4/mcm", "property": "optical response and colour of a metal", "method": {"name": "r²SCAN", "program": "dft", "known_error": "In our tests on 21 metals, its reflectance near 633 nm missed the measured one by 4 percentage points in the median, but by 19 to 28 in copper, TiN and AuAl₂, and in an earlier test by 38 in VN."}, "notes": ["The spectrum is that of independent particles, without local fields or spin–orbit coupling. The free electrons' damping isn't calculated, but taken as 0.1 eV. The transitions between bands are smeared by 0.1 eV, and their lifetimes, which would smooth peaks and dips, are left out.", "A reflectance is a flat surface's at normal incidence, and the colour is that of its mirror reflection in daylight. They and ε are means over polarisations. The film is free-standing and has that mean ε, and the sunlight is AM1.5G. The sphere is far smaller than the wavelength, and a value for a range is a mean over photon energy.", "r²SCAN puts the filled d bands of Cu too high, so any transitions from them begin too low, in a true metal by some tenths of an eV.", "The lowest plasmon is taken as the first energy at which ε₁ rises through zero with an ε₂ under 2, or under 5 if that zero is sharp. The strongest peak of energy loss can lie far higher. Over 8 eV ε₁ often grazes zero, so the plasmon can be many eV wide, and another zero could have counted. Its energy hasn't been tested against measurement."], "values": {"unscreened_plasma_energy_of_free_electrons_eV": 4.54, "least_unscreened_plasma_energy_over_polarisations_eV": 4.2, "polarisation_of_plasmon_and_onset": "along c", "lowest_plasmon_eV": 13.37, "interband_onset_eV": null, "reflectance_percent": {"450 nm": 55, "550 nm": 60, "633 nm": 70, "650 nm": 72}, "permittivity_at_633_nm": {"ε1": -11, "ε2": 11}, "interband_ε2": {"0.5 eV": 149, "0.75 eV": 76, "1 eV": 41, "1.25 eV": 21, "1.5 eV": 13, "2 eV": 11, "3 eV": 9.2, "5 eV": 5.3}, "plasmonic_quality_−ε1/ε2_at_633_nm": 0.99, "colour_CIELAB": {"L*": 83, "a*": 3, "b*": 7, "C*": 7}, "sunlight_absorbed_by_an_opaque_piece_percent": 26, "daylight_through_a_10_nm_film_percent": 34, "width_of_hyperbolic_range_eV": 0.0, "absorption_of_a_small_sphere_in_water_um2_per_um3": {"400 to 700 nm": 23, "700 to 1350 nm": 2.8}, "mean_interband_ε2_from_800_to_2500_nm": 51}, "structure": {"cell": {"a": 8.239, "c": 11.641}, "sites": [["Ca", "4a", 0, 0, 0.25], ["Cu", "4d", 0, 0.5, 0], ["Cu", "16k", 0.06, 0.2038, 0], ["Cu", "16l", 0.1143, 0.6143, 0.3219], ["Al", "16l", 0.1819, 0.6819, 0.121]], "relaxed_in": "r²SCAN", "starting_structure": "a calculated one from the Alexandria database"}, "ground_state": {"method": "r²SCAN", "program": "dft", "energy_above_hull_meV_per_atom": 1, "magnetic_order": "none"}, "notes_on_the_results": {"notes": ["The free electrons' plasma energy is 4.54 eV (4.2 across c and 5.2 along c). The plasmon is given for light polarised along c, where the crystal conducts best. With the transitions between bands, the lowest plasmon lies at 13.37 eV, where that polarisation's ε₁ rises through zero and ε₂, with the free electrons' part, is 0.99.", "For light polarised along c, the ε₂ of the transitions between bands is already over 1 at 0.3 eV, the lowest energy that is looked at, so no onset is given. A clear window, in which it stays under 1 just above the plasmon, is looked for only where the plasmon lies under 5 eV.", "At 633 nm, depending on the polarisation, it reflects 68% across c and 73% along c, a contrast of 5 points.", "The absorption of a small sphere of it in water has no strong, clear peak between 0.5 and 5 eV, but rises to 98 μm² per μm³ by 5 eV. The sphere's plasmon needs ε₁ near −3.5 and a small ε₂."]}, "run_times": {"this_property": ["r²SCAN single point with independent-particle optics (28 atoms, 192 k-points, 48-point k-mesh for the optics, 328 bands, k·p interpolation between the k-points): 1.9 min on 16 vCPUs (Intel Xeon)."]}}